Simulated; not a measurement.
{"step": "CH3C(C)(CH2)NH2* → CH3C(CH2)NH2* + C*", "face": "β-Mo₂N(001)", "about": "Part of a network of reactions for the thermal atomic layer deposition of Mo2N on itself. The slab was cut from the crystal at rev-vdW-DF2's lattice (a = 4.244, c = 7.987 Å), and is 10.3 Å thick, with its lowest 67% of atoms held and Mo and N outermost. In rev-vdW-DF2 it had the lowest surface energy of 12 endings with the film's own formula, of 8 low-index faces that aren't polar, each in its smallest cell. In rev-vdW-DF2's tests of this slab with Cl, CO and an adatom, a finer k-mesh than the energies' moved an energy of adsorption by up to 0.03 eV (1.3%), a wider cell (where the site was the same) by 0.01 eV (0.4%), and more held layers by 0.01 eV (0.6%), where the percentages are of those energies' mean size. In rev-vdW-DF2 3.5% of the bulk crystal's phonon modes are imaginary, down to 125i cm⁻¹, so it may distort, though this slab didn't. By that functional's static energies this ending would take up more N wherever the film is stable, so a lone fragment here binds to a face that would probably be partly covered. Vibrations are taken on a rigid slab, so by the reduced mass the stretch of a bond to one of its N, other than H's, can be a quarter or more too low. The film is taken to be this form of the crystal, though it may grow in another, or be amorphous.", "method": "Plane-wave PAW DFT in our DFT code. rev-vdW-DF2 made the structures and vibrations, from starts that learned potentials proposed, and r²SCAN+rVV10, optB88-vdW and RPBE are single points on those structures. optB88-vdW is close kin to rev-vdW-DF2, so their agreement shows little, and RPBE has no dispersion, so it binds large fragments too weakly. A star marks what is adsorbed. Each fragment is alone in its cell on a clean face, where a film that grows is crowded and rough. Energies are electronic, with no zero-point energy unless they say so. The slab is Mo72N36, with its lowest 72 atoms held, in a cell of 1.08 nm² by 27.5 Å, with a dipole correction. Its k-mesh is 2×2 shifted for structures and 3×3 shifted for energies, which are extrapolated from a Gaussian smearing of 0.2 eV. Each energy had a search for lower electronic states. rev-vdW-DF2's also tested for a magnet, and the other methods have spin only where it found one. Wavenumbers are with the slab held still, so by the reduced mass the stretch of a bond to one of its atoms is too low, by up to about half where that atom is much the lighter. Reactants and products are each at their lowest found, and apart, from runs that aren't among those timed here. Atoms count as bonded within 1.22 times the sum of their covalent radii plus 0.1 Å, and hollows of different stacking aren't told apart.", "search": "The learned potential PET-MAD began 18 scans and 40 guesses with the bonds half made, and refined the lowest, which it also tried at 24 other places. Another learned potential climbed from 32 copies of the lowest tops. DFT tried 3 of the lowest paths, and a lower one may exist. Moves between sites and conformers are taken to be faster than the step. One calculator jumped between all these structures, which is the likely cause of any warning on its trajectory's energy.", "known_errors": ["Against 15 barriers of small molecules on Ru, Rh, Ir and NiAl, derived from measurements (three are those of functionals that match molecular beams, one of them RPBE), the mean absolute error was 0.41 eV (46% of the mean size) in rev-vdW-DF2, 0.50 (55%) in r²SCAN+rVV10, 0.35 (39%) in optB88-vdW and 0.16 (18%) in RPBE. On average rev-vdW-DF2 put the 7 from the gas 0.56 eV (77%) too low, the 5 splittings on the surface 0.29 eV (31%) too low and the 3 recombinations 0.28 eV (22%) too high. In rev-vdW-DF2, 29 differences between them of over 0.2 eV (0.87 on average) were 58% off, and 86% had the right sign. So rev-vdW-DF2 missed our pass mark (0.2 eV and 25%, with differences under 50% off and 85% right in sign). RPBE met it. Trends between faces are barely tested. No measured case had a halogen, a precursor or a large ligand, or was on Mo or a silicide.", "A random 162 steps were searched again on PET-MAD alone, about three times as hard and from another seed. In rev-vdW-DF2 its top was over 0.1 eV lower (about 14% of a typical barrier) in 24, and that much higher in 11. Only 10 of the lower ones were converged saddles that lead to the products, and those were at most 0.5 eV lower.", "As a test of the program alone, VASP made r²SCAN+rVV10 single points on the same structures for 1099 steps of smaller fragments without spin. Its barriers differed from our DFT code's by a mean 0.004 eV (0.6% of their mean size), and by at most 0.03."], "outcome": "The top is a saddle that was converged on DFT's forces, with a negative curvature along its mode. DFT relaxations from its two sides gave the structures before and after it. Those could stop at 0.05 eV/Å, so either may be a shelf and no true minimum.", "top_above_the_reactants_eV": {"rev-vdW-DF2": 0.74, "r²SCAN+rVV10": 0.81, "optB88-vdW": 0.74, "RPBE": 0.85, "range": "0.11 eV, 14% of their mean size (0.07 eV without RPBE)"}, "reaction_energy_eV": {"rev-vdW-DF2": -0.51, "r²SCAN+rVV10": -0.53, "optB88-vdW": -0.45, "RPBE": -0.24, "range": "0.29 eV, 67% of their mean size (0.08 eV without RPBE)", "signs": "agree"}, "rates": {"about": "By transition-state theory, at kT/h over the highest in free energy of the top and the two sides, with no tunnelling, diffusion or count of equivalent paths. Where two fragments meet, a constant is per site, and is to be multiplied by both coverages. The adsorbate's atoms vibrate harmonically on a rigid slab, with imaginary modes and those under 50 cm⁻¹ raised to that, which understates the entropy of what is loosely bound.", "°C": [200, 300, 400], "forward": {"rev-vdW-DF2_zero_point_change_to_the_top_eV": -0.05, "rev-vdW-DF2_prefactor_over_the_top_at_300_°C_per_s": "1.6e+13", "log10_rate_constant_per_s": {"rev-vdW-DF2": [5.9, 7.2, 8.2], "r²SCAN+rVV10": [5.1, 6.6, 7.6], "optB88-vdW": [5.9, 7.2, 8.2], "RPBE": [4.6, 6.2, 7.3], "range": [1.3, 1.0, 0.9], "range_without_RPBE": [0.8, 0.6, 0.6]}}, "backward": {"rev-vdW-DF2_zero_point_change_to_the_top_eV": 0.04, "rev-vdW-DF2_prefactor_over_the_top_at_300_°C_per_s": "9.7e+12", "log10_rate_constant_per_s": {"rev-vdW-DF2": [-0.7, 1.7, 3.4], "r²SCAN+rVV10": [-1.8, 0.8, 2.7], "optB88-vdW": [-0.1, 2.2, 3.8], "RPBE": [0.9, 3.0, 4.5], "range": [2.7, 2.2, 1.8], "range_without_RPBE": [1.7, 1.4, 1.1]}}}, "in_rev-vdW-DF2": {"apart": {"CH3C(C)(CH2)NH2*": "C to 4 Mo; C to 1 Mo; N to 1 Mo", "CH3C(CH2)NH2*": "C to 2 Mo; H to 1 Mo; C to 1 Mo; N to 1 Mo", "C*": "C to 5 Mo"}, "along_the_path": {"before": {"eV_against_the_top_on_the_structures_mesh": -0.73, "parting_C1–C2_Å": 1.54, "bonded": "C to 4 Mo; C to 1 Mo; N to 1 Mo"}, "top": {"eV_against_the_top_on_the_structures_mesh": 0.0, "parting_C1–C2_Å": 2.09, "bonded": "C to 5 Mo; C to 1 Mo; N to 1 Mo"}, "after": {"eV_against_the_top_on_the_structures_mesh": -0.6, "parting_C1–C2_Å": 2.73, "bonded": "C to 5 Mo; C to 1 Mo; C to 2 Mo; H to 1 Mo; N to 1 Mo"}}, "at_the_top": {"bonds_to_the_slab_Å": {"C1–Mo(s)": [2.11, 2.12, 2.17, 2.18, 2.27], "C3–Mo(s)": [2.28], "N10–Mo(s)": [2.26]}, "own_bonds_Å": {"C2–C3": 1.44, "C2–C6": 1.5, "C2–N10": 1.46}, "bader_charge_e": -1.3, "bader_charges_e": {"C1": -1.19, "C2": 0.29, "C3": -0.21, "C6": 0.03, "N10": -1.04}, "work_function_eV": {"clean": 4.15, "with_it": 3.35}, "d_band_centre_of_the_bonded_atoms_when_clean_eV": -0.33, "largest_move_of_a_slab_atom_Å": 0.17, "wavenumbers_cm-1": "335i 96 126 144 203 283 351 386 419 435 511 545 559 596 661 774 823 928 960 969 1010 1059 1227 1322 1349 1408 1412 1428 1560 2883 2945 2988 2999 3079 3323 3414", "structure_Å": "C1 0.00 0.00 0.19; C2 0.83 0.19 2.10; C3 1.68 1.35 2.10; H4 2.73 1.20 2.33; H5 1.24 2.24 2.56; C6 -0.45 0.21 2.88; H7 -1.12 -0.63 2.60; H8 -1.00 1.15 2.71; H9 -0.22 0.13 3.96; N10 1.49 -1.11 2.03; H11 0.93 -1.84 2.50; H12 2.43 -1.11 2.43; Mo(s) 0.01 0.02 -2.08; Mo(s) 1.52 1.50 -0.17; Mo(s) -1.48 -1.45 -0.23; Mo(s) 1.54 -1.50 -0.19; Mo(s) -1.45 1.48 -0.28"}}, "run_times": ["a search for a fragment's poses with the learned potential PET-MAD (120 atoms): 784 s on 16 vCPUs (AMD EPYC).", "a search for a step's saddles with the learned potential PET-MAD (120 atoms): 798 s on 16 vCPUs (AMD EPYC).", "rev-vdW-DF2 search for a saddle and its ends in our DFT code, with the learned potential PET-MAD choosing the steps, 2 runs (120 atoms): 936 to 1,025 s each on 16 vCPUs (AMD EPYC, Intel Xeon).", "rev-vdW-DF2 relaxation of a slab in our DFT code (108 atoms): 56 s on 16 vCPUs (AMD EPYC).", "rev-vdW-DF2 single point on a slab in our DFT code, with a search for lower electronic states, 3 runs (108 to 120 atoms): 31 to 1,487 s each on 16 vCPUs (AMD EPYC, Intel Xeon).", "r²SCAN+rVV10 single point on a slab in our DFT code, with a search for lower electronic states, 2 runs (108 to 120 atoms): 227 to 389 s each on 16 vCPUs (AMD EPYC, Intel Xeon).", "optB88-vdW single point on a slab in our DFT code, with a search for lower electronic states, 2 runs (108 to 120 atoms): 95 to 112 s each on 16 vCPUs (AMD EPYC, Intel Xeon).", "RPBE single point on a slab in our DFT code, with a search for lower electronic states, 2 runs (108 to 120 atoms): 122 to 167 s each on 16 vCPUs (Intel Xeon).", "searches for saddles and their ends with a learned potential, and not DFT (120 atoms): 21 s on one shared H100.", "rev-vdW-DF2 force constants of an adsorbate by finite differences in our DFT code, 2 runs (120 atoms): 722 to 1,090 s each on 16 vCPUs (AMD EPYC)."]}